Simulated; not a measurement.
{"formula": "La2Pd21Si6", "space_group": "Fm-3m", "property": "Bader charges", "method": {"name": "r²SCAN, with Bader's analysis of the density", "program": "our DFT code", "known_error": "In our tests on over 100 crystals, our DFT code's and VASP's mean charges of an element differed by 0.01 e in the median, and by about 0.3 e at most, in perchlorates, where our DFT code's match a calculation with all the electrons."}, "notes": ["Sites are numbered by element in the order of the structure's list, and are given only where an element's atoms differ by 0.05 e or more.", "A Bader charge is not an oxidation state: in a salt it's usually smaller, and in an alloy it also counts how the atoms share the space.", "Our own script averages the atoms' charges, and gives any maximum of the density on a bond between two like atoms of a non-metal or metalloid to those atoms.", "Electrons between the atoms, as in an electride, count as an atom's unless the density has a maximum there."], "structure": {"cell": {"a": 12.23}, "sites": [["La", "8c", 0.25, 0.25, 0.25], ["Pd", "4a", 0, 0, 0], ["Pd", "32f", 0.3858, 0.3858, 0.3858], ["Pd", "48h", 0, 0.1724, 0.1724], ["Si", "24e", 0.2632, 0, 0]], "relaxed_in": "r²SCAN", "starting_structure": "a calculated one from the Alexandria database"}, "values": {"mean_charges_e": {"La": 1.62, "Pd": -0.42, "Si": 0.94}, "charges_of_unlike_sites_e": {"Pd1": 0.02, "Pd2": -0.4, "Pd3": -0.47}, "mean_basin_volumes_Å3": {"La": 19.4, "Pd": 17.2, "Si": 9.6}}, "ground_state": {"method": "r²SCAN", "program": "our DFT code", "energy_above_hull_meV_per_atom": 0, "magnetic_order": "none"}, "run_times": {"this_property": ["Our DFT code, r²SCAN single point with Bader charges (29 atoms, 6×6×6 k-mesh): 53 s on 16 vCPUs (Intel Xeon)."]}}